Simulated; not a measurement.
{"property": "XPS core-level shifts at a defect", "host": "Hf₀.₅Zr₀.₅O₂ in hafnia's polar orthorhombic form, with Hf and Zr in alternate (001) planes", "formula": "HfZrO4", "space_group": "Pc", "defect": "Ga on a site of Hf next to Sr on a site of Hf", "symbol": "Ga_Hf–Sr_Hf(-3)", "charge": -3, "series": ["Core-level shifts of Ga in Hf₀.₅Zr₀.₅O₂ in hafnia's polar orthorhombic form, with Hf and Zr in alternate (001) planes", "Core-level shifts of Sr in Hf₀.₅Zr₀.₅O₂ in hafnia's polar orthorhombic form, with Hf and Zr in alternate (001) planes", "Core-level shifts of the host's atoms around a guest on a site of Hf next to Sr on a site of Hf in Hf₀.₅Zr₀.₅O₂ in hafnia's polar orthorhombic form, with Hf and Zr in alternate (001) planes"], "method": "Every value is calculated by DFT, and not measured, in the plane-wave PAW program VASP 6.6.1. The cell has 144 sites, on a lattice from r²SCAN in our DFT code, with one mean-value k-point, a cutoff of 410 eV, a finer grid for the density than usual and the PAW files Ga_d_GW, Hf_sv_GW, O, Sr_sv and Zr_sv. The start is the lowest state of this charge in an earlier search of many sites, shapes and spins, in r²SCAN and HSE06. Its relaxation is in the meta-GGA r²SCAN, as a closed shell. That state's bonds, charges and core levels are used to choose at most three atoms, within 5.5 Å of the defect. On that structure, r²SCAN, the screened hybrid HSE06 and the GGA PBEsol give each one's binding energy as the difference of two total energies (ΔSCF), without and with a whole core hole. Its electron leaves the cell, the valence electrons relax, and the atoms and the other core electrons are held. The hole has no spin, and there is no spin–orbit coupling. Such an energy holds a constant of the PAW file, so only its shift is given, from a reference in the same supercell. Our own code aligns each cell with the perfect one by its far atoms' core levels, and takes out the potential of a charged defect's images, as Kumagai and Oba's point charges (Phys. Rev. B 89, 195205) in the crystal's calculated static permittivity. Bader charges are from critic2, with the smooth valence density summed in the whole density's basins, so they can differ from all-electron ones. The warm-ups start from neutral atoms' density, which in a charged cell draws a harmless warning from VASP's mixer (BRMIX).", "definitions": "A positive shift is to a higher binding energy. It's that between two peaks of one sample, with one Fermi level, in the limit of few defects. A defect that moves the Fermi level also moves all the peaks together, which isn't counted. A charged defect's own potential is counted, with no screening by free carriers or by a nearby defect of the other sign. The initial-state part is from the Kohn–Sham core level in the ground state, and the screening part is the rest, which is negative where the electrons screen the hole better than at the reference. The final state is the one that an SCF with a closed shell reached, and there are no satellites, widths or intensities. Few atoms lie beside a dilute defect, so a shift doesn't show that its peak could be seen. A small v is a vacancy.", "lab_check": "This method missed its lab check, whose mark was a mean miss of 25%. On 36 shifts of a host's atom with one or two known bonds changed, r²SCAN's mean miss was 0.63 eV, or 56% of the measured shifts' mean size (59% in HSE06 and 52% in PBEsol). Of the 34 that were measured at 0.3 eV or more, it gave 33 the right sign and 1 almost no shift, but it gave the smaller shift of Si–H in silicon the wrong sign. All are lines of O, C, Si, Ge or As, so no metal's line was checked, and none was measured at a lone defect in a bulk crystal. They are of the same bond at a surface, at an interface or in a film, where its strain, screening and charge differ. Our shift was too large in 13 of the 14 where our defect was charged (mostly O–H), and too small in 15 of the 22 where it was neutral. On 6 shifts between two forms of a guest, mostly in heavily doped or implanted samples, r²SCAN's mean miss was 2.55 eV (89%), with every sign right. Most of that miss is from two shifts in SiO₂ between forms of opposite charge, which it made about 2.5 times too large.", "known_error": "In our tests in r²SCAN, a cell about twice as large moved 35 shifts at 16 charged defects by a mean 0.02 eV (1.5% of their mean size) and at most 0.08, and 12 shifts at 6 neutral ones by a mean 0.04 eV (6%) and at most 0.15, at a deep defect in silicon. A cutoff of 600 eV with harder PAW files for the light elements moved 20 shifts by a mean 0.01 eV (0.7%). Like atoms' core levels in the perfect cells differ by up to 0.04 eV, and mostly by under 0.01, so a shift of under 0.1 eV means little. Searching 61 defects again, with three times the random moves, found a lower state at 7 of their 183 stable charges (4%).", "lines": [{"line": "Ga 2p", "atom": "Ga1", "which": "the defect's own Ga", "neighbours_in_r²SCAN": "5 O at 1.89 to 2.28 Å", "Bader_charge_in_r²SCAN_e": 1.95, "against": "the line of Ga_Hf(-1) in the same crystal", "shift_eV": {"r²SCAN": -0.25, "HSE06": -0.27, "PBEsol": -0.22}, "agreement_between_methods": "The three methods agree on the sign. They span 0.05 eV, or 20% of their mean size.", "parts_in_r²SCAN_eV": {"initial_state": -0.23, "screening": -0.02}, "alignment_and_images_included_in_r²SCAN_eV": -0.3, "reference_sites_in_r²SCAN": [{"neighbours": "6 O at 1.95 to 2.25 Å", "Bader_charge_e": 1.98}]}, {"line": "Sr 3d", "atom": "Sr2", "which": "the defect's own Sr", "neighbours_in_r²SCAN": "8 O at 2.34 to 3.10 Å", "Bader_charge_in_r²SCAN_e": 1.59, "against": "the line of Sr_Hf(-2) in the same crystal", "shift_eV": {"r²SCAN": 0.16, "HSE06": 0.17, "PBEsol": 0.15}, "agreement_between_methods": "The three methods agree on the sign. They span 0.02 eV, or 13% of their mean size.", "parts_in_r²SCAN_eV": {"initial_state": 0.16, "screening": 0.0}, "alignment_and_images_included_in_r²SCAN_eV": -0.18, "reference_sites_in_r²SCAN": [{"neighbours": "8 O at 2.26 to 3.10 Å", "Bader_charge_e": 1.59}]}, {"line": "O 1s", "atom": "O3", "which": "the O whose bonds the defect changes most, or one of several such, which is on or near a site of its own, 1.9 Å from the nearest part of the defect", "neighbours_in_r²SCAN": "1 Ga at 1.89 Å, 1 Zr at 2.00 Å and 1 Sr at 2.35 Å", "Bader_charge_in_r²SCAN_e": -1.31, "against": "the line of O on the same kind of site in the perfect crystal", "shift_eV": {"r²SCAN": -0.8, "HSE06": -0.85, "PBEsol": -0.75}, "shift_from_the_mean_line_of_all_its_sites_eV": {"r²SCAN": -1.02, "HSE06": -1.09, "PBEsol": -0.98}, "agreement_between_methods": "The three methods agree on the sign. They span 0.10 eV, or 12% of their mean size.", "parts_in_r²SCAN_eV": {"initial_state": -0.75, "screening": -0.05}, "alignment_and_images_included_in_r²SCAN_eV": -0.51, "reference_sites_in_r²SCAN": [{"share": 0.25, "neighbours": "2 Hf at 2.12 to 2.24 Å and 2 Zr at 2.15 to 2.26 Å", "Bader_charge_e": -1.34, "shift_from_the_mean_eV": 0.21}, {"share": 0.25, "neighbours": "2 Hf at 2.13 to 2.25 Å and 2 Zr at 2.13 to 2.26 Å", "Bader_charge_e": -1.35, "shift_from_the_mean_eV": 0.23}, {"is_this_atom's": true, "share": 0.25, "neighbours": "2 Hf at 2.04 to 2.13 Å and 1 Zr at 2.17 Å", "Bader_charge_e": -1.33, "shift_from_the_mean_eV": -0.22}, {"share": 0.25, "neighbours": "2 Zr at 2.04 to 2.16 Å and 1 Hf at 2.13 Å", "Bader_charge_e": -1.32, "shift_from_the_mean_eV": -0.22}]}], "structure_in_r²SCAN": {"shape": "One Ga lies 0.34 Å from a 7-fold site of Hf, with 5 O at 1.89 to 2.28 Å. One Sr lies on a 7-fold site of Hf, with 8 O at 2.34 to 3.10 Å. Those two atoms are 3.49 Å apart.", "largest_force_eV_per_Å": 0.03, "triplet_above_the_closed_shell_at_this_structure_and_k_point_eV": 4.48, "nearest_and_most_shifted_atoms": {"columns": "atom, x, y and z (Å from the defect's middle), Bader charge (e), and initial-state shift (eV; Ga 2p, O 1s, Sr 3d and Zr 3d) from its own site in the perfect crystal, or for one of the defect's own atoms from its reference", "rows": ["Ga1 -1.290 -1.170 0.124 +1.95 -0.23", "Sr2 1.290 1.170 -0.124 +1.59 +0.16", "O3 0.249 -0.786 -0.896 -1.31 -0.75", "O4 -2.127 0.320 -0.763 -1.33 -0.31", "O5 -0.668 -0.327 1.751 -1.34 -0.24", "O6 -2.578 -2.279 1.065 -1.33 -0.15", "O7 -0.006 -2.776 1.116 -1.34 -0.61", "O8 -0.127 2.430 1.241 -1.34 -0.76", "O9 3.293 0.206 -0.952 -1.32 -0.81", "O10 1.982 0.282 2.028 -1.31 -0.76", "O11 -0.298 2.452 -1.471 -1.34 -0.63", "O12 2.597 2.811 -1.464 -1.35 -0.83", "O13 2.710 2.750 1.224 -1.34 -0.75", "O14 -2.845 -2.461 -1.463 -1.32 -0.58", "O15 0.047 -3.164 -1.580 -1.30 -1.17", "O16 -3.348 0.368 1.723 -1.33 -0.27", "Zr17 -1.554 -3.729 -2.652 +2.66 -0.64"]}, "references": {"Ga_Hf(-1)": "One Ga lies on a 7-fold site of Hf, with 6 O at 1.95 to 2.25 Å.", "Sr_Hf(-2)": "One Sr lies on a 7-fold site of Hf, with 8 O at 2.26 to 3.10 Å."}, "primitive_cell_Å": ["0.0000 5.0511 0.0000", "-0.0077 0.0000 5.0781", "5.2654 0.0000 -0.0080"], "supercell_matrix": [[-2, 1, -1], [1, -2, -1], [-1, -2, 1]], "nearest_image_Å": 12.5}, "run_times": ["r²SCAN relaxation in VASP, with core levels and a triplet's single point, 3 runs (144 atoms): 773 to 1,608 s each on 16 vCPUs (AMD EPYC).", "r²SCAN relaxation of the perfect cell in VASP, with core levels (144 atoms): 273 s on 16 vCPUs (Intel Xeon).", "r²SCAN single point in VASP, and its Bader charges in critic2, 4 runs (144 atoms): 239 to 451 s each on 16 vCPUs (AMD EPYC, Intel Xeon).", "r²SCAN single points without a core hole and with each, in VASP, from a semilocal warm-up, 4 runs (144 atoms): 418 to 1,183 s each on 16 vCPUs (AMD EPYC, Intel Xeon).", "HSE06 single point without a core hole, in VASP, from a semilocal warm-up, 4 runs (144 atoms): 1,297 to 1,504 s each on 16 vCPUs (AMD EPYC, Intel Xeon).", "HSE06 single point with a core hole, in VASP, from a semilocal warm-up, 9 runs (144 atoms): 1,378 to 1,875 s each on 16 vCPUs (AMD EPYC, Intel Xeon).", "PBEsol single points without a core hole and with each, in VASP, from a semilocal warm-up, 4 runs (144 atoms): 314 to 576 s each on 16 vCPUs (AMD EPYC, Intel Xeon).", "PBEsol single point without a core hole, in VASP, from a semilocal warm-up (144 atoms): 182 s on 16 vCPUs (AMD EPYC)."]}